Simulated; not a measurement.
{"formula": "C5H5F3N2O3", "space_group": "P2_1/c", "property": "refractive index and optical absorption", "method": {"name": "r²SCAN+rVV10 by independent particles, moved to HSE06's gap, without excitons, local fields, phonons or spin–orbit coupling", "program": "dft", "known_error": "In our tests on three crystals of molecules or rare-gas atoms the refractive index was 6 to 9% too high, partly because their relaxed cells are denser than the measured ones."}, "notes": ["Local fields, which are strong in a molecule or a molecular ion, would lower the index most along its bonds, and can halve the birefringence, though they hardly changed a carbonate's.", "The onsets rest on HSE06's gap, which is too narrow in such crystals, and leave out excitons, which lower a real edge and so take back much of that error, or reverse it. In our two tests, that gap lay 0.3 and 0.4 eV above the measured edge of absorption.", "Coordinates of k are in the reciprocal axes of the conventional cell.", "The remaining notes are on the crystal's structure and ground state.", "In a crystal of molecules, the gap in r²SCAN+rVV10 was typically 35 to 45% narrower than by G₀W₀ in our tests."], "values": {"refractive_index_at_long_wavelengths": 1.64, "electronic_permittivity": 2.69, "refractive_index_at_589_nm": 1.67, "refractive_index_at_589_nm_by_polarisation": {"at 38° from c": 1.5, "along b": 1.69, "at 34° from a": 1.81}, "birefringence_at_long_wavelengths": 0.282, "birefringence_at_589_nm": 0.313, "abbe_number": 26, "onset_of_direct_absorption_at_1_per_μm_eV": 4.55, "onset_above_band_gap_eV": 0.02, "onset_of_direct_absorption_at_10_per_μm_eV": 4.6, "direct_absorption_at_589_nm_per_μm": 0, "efficiency_of_an_ideal_solar_cell_0.5_μm_thick_by_direct_absorption_percent": 0.0}, "structure": {"cell": {"a": 4.891, "b": 7.003, "c": 20.056, "beta": 93.71}, "sites": [["C", "4e", 0.0169, 0.2439, 0.0547], ["C", "4e", 0.0566, 0.1046, 0.3133], ["C", "4e", 0.1267, 0.5691, 0.8552], ["C", "4e", 0.3221, 0.6943, 0.84], ["C", "4e", 0.3592, 0.6348, 0.3794], ["H", "4e", 0.1837, -0.0061, 0.5813], ["H", "4e", 0.1877, 0.4936, 0.4585], ["H", "4e", 0.4208, 0.7087, 0.5884], ["H", "4e", 0.4481, 0.6711, 0.7986], ["H", "4e", 0.4437, 0.1736, 0.4658], ["O", "4e", 0.1693, 0.2171, 0.0088], ["O", "4e", 0.4125, 0.6676, 0.0654], ["O", "4e", 0.4665, 0.0122, 0.1294], ["N", "4e", 0.0362, 0.0953, 0.593], ["N", "4e", 0.1792, 0.6158, 0.4298], ["F", "4e", 0.0337, 0.2618, 0.3505], ["F", "4e", 0.1888, 0.5768, 0.2202], ["F", "4e", 0.2401, 0.1377, 0.2685]], "relaxed_in": "r²SCAN+rVV10", "starting_structure": "a measured one from the Crystallography Open Database"}, "ground_state": {"method": "r²SCAN+rVV10", "program": "dft", "energy_above_hull_meV_per_atom": 155, "magnetic_order": "none"}, "notes_on_the_results": {"notes": ["Every transition is moved up by 0.90 eV, which makes the least direct gap 4.55 eV, as in HSE06. That is also its band gap, to within 0.02 eV.", "The transition across r²SCAN+rVV10's least direct gap, at a point near k = (0.5, 0.27, 0), is weak: its Kane energy 2|p|²/m is 0.47 eV, as a mean over polarisations. That is summed over the 2 transitions within about 0.03 eV of the lowest. The first transition at that point whose mean Kane energy is 1 eV or more lies 0.12 eV higher. But absorption is strong just above that gap, so the transition across the least direct gap doesn't describe the edge.", "Some polarisation reaches 1 per μm at 4.55 eV, and at 4.84 eV all of them do, a spread of 0.29 eV. The first polarisation lies along b and the last at 18° from c, 90° apart.", "Up to 12 eV, the mean ε₂, smoothed by 0.1 eV, has peaks of 2.9 at 4.8 eV, 1.7 at 6.4 eV, 3.0 at 7.4 eV and 0.80 at 9.4 eV.", "The remaining notes are on the crystal's structure and ground state.", "Its volume ends 7% smaller than in the measured structure from which it began. The calculation leaves out thermal and zero-point expansion."]}, "run_times": {"this_property": ["HSE06 single point with band energies (72 atoms, 12 k-points, bands at 8 k-points): 34 s on 32 vCPUs (Intel Xeon).", "r²SCAN+rVV10 single point with independent-particle optics (72 atoms, 24 k-points, 12-point k-mesh for the optics, 317 bands, k·p interpolation between the k-points): 38 s on 16 vCPUs (Intel Xeon).", "r²SCAN+rVV10 single point with independent-particle optics (72 atoms, 24 k-points, 1 k-point for the optics, 107 empty bands): 38 s on 16 vCPUs (Intel Xeon).", "Together these used 38 vCPU-minutes."]}}